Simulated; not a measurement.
{"formula": "La3Ge2Si2", "space_group": "C2/m", "property": "electric field gradients and quadrupole couplings", "method": {"name": "r²SCAN", "program": "dft", "known_error": "In our tests on 74 crystals, 83 quadrupole couplings of various elements lay typically 10% from the measured ones, and within 25% four times in five, though small ones can be far off."}, "notes": ["The gradients are for atoms at rest. Vzz is the tensor's principal value of largest size. A coupling is the size of eQVzz/h, for the isotope's tabulated quadrupole moment Q (Stone, IAEA, INDC(NDS)-0833, 2021). A site's number counts its element's sites in the structure's order."], "caution": "Some of these results are doubtful; see the notes after them.", "structure": {"cell": {"a": 11.233, "b": 4.251, "c": 8.435, "beta": 119.47}, "sites": [["La", "2a", 0, 0, 0], ["La", "4i", 0.1674, 0, 0.636], ["Ge", "4i", 0.4614, 0, 0.6954], ["Si", "4i", 0.3011, 0, 0.0725]], "relaxed_in": "r²SCAN", "starting_structure": "a calculated one from the Alexandria database"}, "values": {"sites": {"La1": {"Vzz_1e21_V_per_m2": 1.23, "asymmetry": 0.99, "isotope": "139La", "quadrupole_coupling_size_MHz": 6.12, "highest_NQR_line_MHz": 1.17}, "La2": {"Vzz_1e21_V_per_m2": 10.6, "asymmetry": 0.03, "Vzz_axis": "at 12° to its shortest bond (to Ge)", "isotope": "139La", "quadrupole_coupling_size_MHz": 53.0, "highest_NQR_line_MHz": 11.4}, "Ge": {"Vzz_1e21_V_per_m2": 7.2, "asymmetry": 0.4, "isotope": "73Ge", "quadrupole_coupling_size_MHz": 34.1, "highest_NQR_line_MHz": 5.61}, "Si": {"Vzz_1e21_V_per_m2": -3.44, "asymmetry": 0.67}}}, "ground_state": {"method": "r²SCAN", "program": "dft", "energy_above_hull_meV_per_atom": 0, "magnetic_order": "none"}, "notes_on_the_results": {"notes": ["At Ge and Si, a coarser mesh of k-points may change the gradient by up to a quarter, or by 0.04 × 10²¹ V/m² where it is small.", "Where the asymmetry is near 1, Vzz's sign and axis say little."]}, "run_times": {"this_property": ["r²SCAN single point with electric field gradients, 2 runs (7 atoms): 14 s (1,176 k-points) and 26 s (2,400 k-points) on 16 vCPUs (AMD EPYC)."]}}